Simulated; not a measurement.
{"formula": "ScFeC", "space_group": "Cmmm", "property": "relaxed structure and formation energy", "method": {"name": "r²SCAN", "program": "dft", "known_error": "On magnetic metals in our tests, it missed measured formation enthalpies by 0.08 eV per atom and volumes by 2% on average. Its competing phases and elements may have used any of our builds. Put on one zero, their energies agreed within 0.13 meV per atom in nine of ten, but about one magnetic run in fifty ended in another state."}, "notes": ["A learned potential took the relaxation's first steps, and DFT finished it. No distortion of lower symmetry was looked for, except any that an order of spins or orbitals brings, so the crystal may be unstable against one.", "The hull is built from a list of measured and predicted phases of these elements, in the same method. Most of those were relaxed by a learned potential and then loosely by DFT, which in a few left the potential's cell as it was.", "In our tests the cohesive energies of 22 transition metals missed by 0.4 eV per atom on average, and a compound carries its elements' errors in proportion.", "The states at the Fermi level are averaged over about 0.1 eV.", "A label such as C1 counts that element's sites, in the structure's order.", "The formation energy is relative to hcp Sc (ferromagnetic in r²SCAN, unlike the real metal; the moments lower that metal by about 40 meV per Sc atom), ferromagnetic bcc Fe and graphite.", "Our list of phases has no other structure of this formula, so none was compared.", "r²SCAN puts the magnetic metals Cr, Fe and Co too low in energy beside many of their compounds, so one that has been made can seem unstable, most of all where that element is among its competing phases. In our tests, the formation energies of CoSb, Co₂P, Zr₂Co, HfCo₂, FeGe, FeSi and Cr₃Si lay about 0.1 to 0.2 eV per atom above measured ones, but those of Pt's alloys with Cr or Fe (CrPt₃, FePt, FePt₃ and Fe₃Pt) lay about as far below.", "r²SCAN can give a metal moments that are too large, or that the real one lacks, and can choose the wrong order."], "caution": "Some of these results are doubtful; see the notes after them.", "values": {"formation_energy_eV_per_atom": -0.243, "energy_above_hull_meV_per_atom": 161, "cohesive_energy_eV_per_atom": 5.68, "band_gap_eV": 0.0, "states_at_fermi_level_per_eV_per_atom": 0.46, "unenhanced_sommerfeld_coefficient_mJ_per_K2_per_mol_of_atoms": 1.07, "density_g_per_cm3": 4.89, "volume_Å3_per_atom": 12.76, "magnetic_order": "antiferromagnetic", "kind_of_order_is_decided_in_this_method": true, "net_moment_μB_per_formula_unit": 0.0, "dimensions_of_bonding": 3, "is_polar": false, "nearest_neighbours_Å": {"Fe–C": 1.88, "Sc–C": 2.24}, "neighbours": {"Sc": "3 C (2 at 2.24 and 1 at 2.35 Å), 8 Fe (4 at 2.93 and 4 at 3.07 Å) and 5 Sc (2 at 3.14, 2 at 3.18 and 1 at 3.20 Å)", "Fe": "3 C (1 at 1.88 and 2 at 1.98 Å), 1 Fe at 2.42 Å and 8 Sc (4 at 2.93 and 4 at 3.07 Å)", "C1": "4 Fe at 1.98 Å and 2 Sc at 2.35 Å [CFe₄Sc₂ octahedron, angles 75 to 105°]", "C2": "2 Fe at 1.88 Å (180° apart) and 4 Sc at 2.24 Å [CFe₂Sc₄ octahedron]"}, "lowest_mixture_of_other_formulas": [{"formula": "Sc3FeC4", "space_group": "Immm", "share_of_atoms": 0.381, "formation_energy_eV_per_atom": -0.499, "structure_is_from": "the Materials Project"}, {"formula": "Sc4C3", "space_group": "I-43d", "share_of_atoms": 0.333, "formation_energy_eV_per_atom": -0.641, "structure_is_from": "the Materials Project"}, {"formula": "Fe", "share_of_atoms": 0.286}], "energy_above_that_mixture_meV_per_atom": 161}, "structure": {"cell": {"a": 6.18, "b": 7.897, "c": 3.138}, "sites": [["Sc", "4i", 0, 0.2971, 0], ["Fe", "4h", 0.1957, 0, 0.5], ["C", "2a", 0, 0, 0], ["C", "2c", 0.5, 0, 0.5]], "relaxed_in": "r²SCAN", "before_relaxation": {"source": "a calculated one from the Alexandria database", "space_group": "Cmmm", "cell": {"a": 6.058, "b": 7.964, "c": 3.081}, "sites": [["Sc", "4i", 0, 0.2958, 0], ["Fe", "4h", 0.1944, 0, 0.5], ["C", "2a", 0, 0, 0], ["C", "2c", 0.5, 0, 0.5]]}}, "notes_on_the_results": {"notes": ["Through its 3 C, Sc shares an edge with 1 Sc, and corners with 5 Sc (Sc–C–Sc 89 to 180°) and 8 Fe. Through its 3 C, Fe shares an edge with 1 Fe, and corners with 8 Sc and 5 Fe (Fe–C–Fe 105 to 180°).", "In its magnetic order, a distortion shifts atoms by up to 0.02 Å, which is averaged out in the structure that is given."]}, "run_times": {"relaxation_and_ground_state": ["The learned potential PET-OMat, first guess at the structure, which DFT may not use (6 atoms): 9 s on 4 vCPUs (AMD EPYC).", "r²SCAN single point, 12 runs (6 atoms): from 6 s (120 k-points, spin-polarised) to 26 s (1,200 k-points, spin-polarised) on 4 vCPUs (AMD EPYC), summing to 3.0 min.", "r²SCAN single point, 18 runs (spin-polarised): from 8 s (12 atoms, 300 k-points, light settings) to 42 s (24 atoms, 288 k-points) on 16 vCPUs (AMD EPYC), summing to 4.7 min.", "r²SCAN relaxation, 6 runs (spin-polarised): from 15 s (6 atoms, 504 k-points, 8 steps) to 55 s (24 atoms, 288 k-points, 4 steps) on 16 vCPUs (AMD EPYC), summing to 3.3 min.", "r²SCAN single point with band energies (24 atoms, 288 k-points, bands at 152 k-points, spin-polarised): 75 s on 16 vCPUs (AMD EPYC).", "Together these used 2.7 vCPU-hours."]}}